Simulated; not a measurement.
{"formula": "Sc2PTe", "space_group": "R3m", "property": "Bader charges", "method": {"name": "r²SCAN, with Bader's analysis of the density", "program": "our DFT code", "known_error": "In our tests on over 100 crystals, our DFT code's and VASP's mean charges of an element differed by 0.01 e in the median, and by about 0.3 e at most, in perchlorates, where our DFT code's match a calculation with all the electrons."}, "notes": ["A Bader charge is not an oxidation state: in a salt it's usually smaller, and in an alloy it also counts how the atoms share the space.", "Our own script averages the atoms' charges, and gives any maximum of the density on a bond between two like atoms of a non-metal or metalloid to those atoms.", "Electrons between the atoms, as in an electride, count as an atom's unless the density has a maximum there.", "The values leave out spin–orbit coupling."], "caution": "The crystal's structure or ground state is in some doubt; see the notes after the results.", "values": {"mean_charges_e": {"Sc": 1.62, "P": -1.96, "Te": -1.27}, "mean_basin_volumes_Å3": {"Sc": 11.6, "P": 28.7, "Te": 35.7}}, "structure": {"cell": {"a": 3.862, "c": 20.388}, "sites": [["Sc", "3a", 0, 0, 0], ["Sc", "3a", 0, 0, 0.1958], ["P", "3a", 0, 0, 0.5955], ["Te", "3a", 0, 0, 0.7653]], "relaxed_in": "r²SCAN", "starting_structure": "a calculated one from the Alexandria database"}, "ground_state": {"method": "r²SCAN", "program": "our DFT code", "energy_above_hull_meV_per_atom": 78, "magnetic_order": "none"}, "notes_on_the_results": {"notes": ["The remaining notes are on the crystal's structure and ground state.", "The crystal lies 78 meV per atom above another structure of this formula, one built by analogy with a form of Sc₂CTe, in space group P6_3/mmc."]}, "run_times": {"this_property": ["Our DFT code, r²SCAN single point with Bader charges (4 atoms, 2,916 k-points): 25 s on 4 vCPUs (Intel Xeon)."]}}